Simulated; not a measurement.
{"formula": "MnInTiS3", "space_group": "Cmcm", "property": "electric field gradients and quadrupole couplings", "method": {"name": "r²SCAN", "program": "dft", "known_error": "In our tests on 74 crystals, none a known magnet or with a U, 83 quadrupole couplings lay typically 10% from the measured ones, but small ones can be far off, and in four salts with nearly degenerate d orbitals Fe's Mössbauer splittings were mostly 1.6 to 3 times too large."}, "notes": ["The gradients are for atoms at rest. Vzz is the tensor's principal value of largest size. A coupling is the size of eQVzz/h, for the isotope's tabulated quadrupole moment Q (Stone, IAEA, INDC(NDS)-0833, 2021). A site's number counts its element's sites in the structure's order.", "Spin–orbit coupling is left out, which can move the gradients at and beside In. In our tests it moved some heavy elements' by next to nothing, and Bi's in Bi₂Se₃ by over half.", "The gradients are those of the magnetic state, whose order, uneven filling of the orbitals or slight distortion can give a site a gradient or an asymmetry that the structure's symmetry forbids. Where it makes a site's atoms differ, the largest is given. An NQR line leaves out the hyperfine field of that order, which would split it.", "The remaining notes are on the crystal's structure and ground state.", "Without a U, r²SCAN can turn an insulating sulfide or selenide with moments into a metal, as r²SCAN did GaV₄S₈ in our tests, though most such metals had no gap in HSE06 either.", "r²SCAN can give a metal moments that are too large, or that the real one lacks, and can choose the wrong order."], "caution": "Some of these results are doubtful; see the notes after them.", "structure": {"cell": {"a": 3.571, "b": 13.291, "c": 9.84}, "sites": [["Mn", "4c", 0, 0.4142, 0.25], ["In", "4c", 0, 0.7196, 0.25], ["Ti", "4a", 0, 0, 0], ["S", "4c", 0, 0.0399, 0.25], ["S", "8f", 0, 0.3713, 0.0209]], "relaxed_in": "r²SCAN", "starting_structure": "a calculated one from the Open Quantum Materials Database"}, "values": {"sites": {"Mn": {"Vzz_1e21_V_per_m2": -6.52, "asymmetry": 0.17, "isotope": "55Mn", "quadrupole_coupling_size_MHz": 52.0, "highest_NQR_line_MHz": 15.5}, "In": {"Vzz_1e21_V_per_m2": -4.39, "asymmetry": 0.21, "Vzz_axis": "along b", "isotope": "115In", "quadrupole_coupling_size_MHz": 81.9, "highest_NQR_line_MHz": 13.6}, "Ti": {"Vzz_1e21_V_per_m2": 1.49, "asymmetry": 0.45, "isotope": "49Ti", "quadrupole_coupling_size_MHz": 8.88, "highest_NQR_line_MHz": 1.86}, "S1": {"Vzz_1e21_V_per_m2": 3.23, "asymmetry": 0.15, "isotope": "33S", "quadrupole_coupling_size_MHz": 5.42, "highest_NQR_line_MHz": 2.72}, "S2": {"Vzz_1e21_V_per_m2": 2.72, "asymmetry": 0.08, "isotope": "33S", "quadrupole_coupling_size_MHz": 4.57, "highest_NQR_line_MHz": 2.29}}}, "ground_state": {"method": "r²SCAN", "program": "dft", "energy_above_hull_meV_per_atom": 97, "magnetic_order": "antiferromagnetic"}, "notes_on_the_results": {"notes": ["By Löwdin's projections, In's p orbital along the axis of Vzz holds 0.48 electrons, and the two across it 0.40 each on average. These counts move charge from anions to cations, so they compare only between sites with like neighbours, and to about 0.03 electron. In our tests an imbalance of under 0.2 electron followed the gradient poorly.", "At Mn, Ti, S1 and S2, a coarser mesh of k-points may change the gradient by up to a quarter, or by 0.04 × 10²¹ V/m² where it is small."]}, "run_times": {"this_property": ["r²SCAN single point with electric field gradients, 2 runs (24 atoms, spin-polarised): 81 s (192 k-points) and 2.1 min (420 k-points) on 16 vCPUs (AMD EPYC).", "r²SCAN single point (24 atoms, 192 k-points, spin-polarised): 1.7 min on 16 vCPUs (AMD EPYC).", "Together these used 82 vCPU-minutes."]}}